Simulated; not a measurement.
{"formula": "RbK4I5", "space_group": "I4/mmm", "property": "band gap", "method": {"name": "HSE06, without phonons or spin–orbit coupling, but for the values that name the coupling", "program": "dft"}, "notes": ["The change that spin–orbit coupling makes to the gap is from HSE06 made self-consistent with it."], "values": {"band_gap_eV": 4.99, "gap_type": "direct", "valence_top_at": "Γ", "conduction_bottom_at": "Γ", "least_direct_gap_eV": 4.99, "band_gap_with_spin_orbit_eV": 4.65, "least_direct_gap_with_spin_orbit_eV": 4.65}, "structure": {"cell": {"a": 5.003, "c": 35.323}, "sites": [["Rb", "2a", 0, 0, 0], ["K", "4e", 0, 0, 0.2009], ["K", "4e", 0, 0, 0.3992], ["I", "2b", 0, 0, 0.5], ["I", "4e", 0, 0, 0.1022], ["I", "4e", 0, 0, 0.2999]], "relaxed_in": "r²SCAN+rVV10", "starting_structure": "a calculated one from the Alexandria database"}, "ground_state": {"method": "r²SCAN+rVV10", "program": "dft", "energy_above_hull_meV_per_atom": 3, "band_gap_eV": 4.53, "band_gap_with_spin_orbit_eV": 4.21, "magnetic_order": "none"}, "notes_on_the_results": {"on_the_method": {"known_error": "In our tests on ten ionic halides to which it gave 4 to 6 eV, HSE06 was 1.1 to 2.6 eV narrower than the measured band gap."}}, "run_times": {"this_property": ["HSE06 single point with band energies (10 atoms, 25 k-points, bands at 4 k-points): 24 s on 16 vCPUs (Intel Xeon).", "HSE06 single point (10 atoms, 25 k-points): 15 s on 16 vCPUs (Intel Xeon).", "HSE06+SOC single point (10 atoms, 25 k-points): 2.3 min on 16 vCPUs (Intel Xeon).", "Together these used 48 vCPU-minutes."]}}